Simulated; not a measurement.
{"material": "an amorphous solid of 24.0% Y₂O₃, 21.0% Al₂O₃, 55.0% SiO₂ by moles", "nominal_atomic_percent": {"Al": 10.77, "O": 62.82, "Si": 14.1, "Y": 12.31}, "how_its_cells_were_made": "The learned potential PET-MAD-S 1.6 cooled 6 melts of about 100 atoms (starting temperature 3700 to 4200 K) at 80 to 93 K/ps, with its pressure corrected to DFT's, to 45% of their starting temperature, and then to 300 K in a few ps. VASP, in r²SCAN+rVV10 without spin, then relaxed each glass's atoms and volume at 0 K. Springs kept the hot anions from pairing. So fast a quench leaves more disorder than a real glass has, and the composition may really crystallise or unmix.", "cell": "Number 2 of 6. One cell's values scatter about the glass's.", "atoms_in_the_cell": {"Al": 10, "O": 61, "Si": 14, "Y": 12}, "structure": {"method": "A learned potential's quench, last relaxed in r²SCAN+rVV10 by our DFT code.", "cubic_cell_side_angstrom": 10.908, "positions_angstrom": {"Al": [[7.87, 8.48, 9.82], [2.53, 7.72, 2.67], [2.38, 2.93, 0.62], [2.76, 3.21, 7.27], [5.71, 10.14, 5.52], [1.87, 0.63, 7.15], [3.83, 1.42, 9.56], [4.39, 1.96, 5.21], [3.76, 4.64, 9.64], [5.8, 8.42, 3.12]], "O": [[5.45, 8.56, 4.89], [9.03, 8.83, 8.59], [7.75, 4.46, 4.95], [7.44, 1.02, 1.1], [0.75, 2.71, 4.52], [2.65, 9.58, 2.3], [10.61, 9.04, 6.03], [5.47, 0.79, 9.54], [9.79, 3.77, 0.45], [1.82, 3.42, 2.15], [5.41, 2.3, 2.04], [7.57, 0.41, 8.29], [10.49, 4.42, 6.08], [9.45, 2.22, 6.91], [8.05, 9.37, 0.43], [5.47, 5.23, 3.98], [2.39, 5.45, 8.97], [7.33, 7.77, 2.77], [0.37, 10.67, 8.04], [5.51, 3.17, 5.74], [5.88, 9.98, 2.1], [7.38, 1.51, 3.71], [9.2, 6.28, 1.29], [6.31, 9.11, 9.18], [0.31, 10.4, 1.05], [3.73, 3.06, 8.79], [10.29, 4.61, 2.95], [1.77, 0.93, 2.76], [2.9, 6.89, 0.93], [1.84, 10.54, 5.72], [5.28, 10.29, 7.19], [5.86, 5.78, 6.41], [2.84, 4.8, 6.5], [0.29, 9.78, 3.59], [3.41, 2.46, 3.85], [5.16, 5.66, 9.52], [1.03, 6.66, 6.96], [0.82, 7.67, 1.92], [7.89, 3.49, 2.27], [10.33, 4.02, 8.73], [0.95, 7.89, 10.11], [8.42, 10.25, 2.82], [3.61, 4.1, 0.33], [1.11, 2.51, 7.44], [1.92, 8.09, 4.59], [4.34, 7.52, 2.89], [2.66, 0.44, 8.76], [7.34, 6.78, 9.77], [3.6, 7.18, 7.3], [3.18, 1.36, 0.32], [9.59, 0.74, 4.78], [4.91, 0.43, 4.54], [9.66, 6.95, 4.04], [7.12, 4.03, 10.0], [2.53, 5.95, 3.56], [1.11, 2.67, 10.37], [0.7, 5.49, 0.54], [6.18, 5.61, 1.1], [3.26, 1.73, 6.51], [9.77, 1.68, 9.86], [7.48, 10.36, 5.4]], "Si": [[7.38, 10.31, 1.53], [1.21, 10.35, 2.36], [6.13, 10.59, 8.51], [6.57, 5.47, 10.45], [2.41, 6.06, 7.5], [0.96, 9.36, 5.07], [6.97, 2.23, 2.28], [10.26, 5.05, 1.38], [1.83, 2.46, 3.44], [6.19, 4.58, 5.34], [10.49, 3.14, 10.08], [10.56, 3.33, 7.26], [1.34, 7.0, 0.48], [8.23, 0.21, 4.19]], "Y": [[0.12, 8.3, 8.14], [7.59, 2.0, 9.89], [0.48, 5.93, 4.67], [4.13, 5.28, 2.1], [9.59, 8.23, 2.43], [4.09, 0.59, 2.42], [4.03, 6.75, 5.04], [5.66, 7.17, 8.03], [0.83, 0.4, 10.08], [9.47, 3.04, 4.53], [7.78, 5.65, 2.96], [9.34, 10.88, 6.96]]}}, "density": {"method": "The volume that VASP's r²SCAN+rVV10 gave after the learned potential's quench.", "known_error": "It was 4% from the measured density (root mean square) in 45 oxide glasses and dense films.", "g_per_cm3": 3.46}, "thermal_conductivity": {"method": "Calculated by the harmonic theory of Allen and Feldman, in r²SCAN+rVV10 without spin, by our plane-wave PAW DFT code. That relaxed the cell's atoms again at its volume, to 0.003 eV/Å, and found its force constants by perturbation theory, at 500 eV and Γ. They were interpolated to 4×4×4 wavevectors, with the long-ranged forces of the Born charges. A mode's diffusivity sums its couplings to the others by the heat flux, and we gave that sum's delta function a Gaussian's standard deviation of 1.4 meV, which is four spacings of the lower half of the modes. The modes have Bose–Einstein statistics, and the structure is frozen at every temperature. Anharmonicity, the long free paths of sound waves, any electrons' heat and a film's interfaces are left out.", "known_error": "It usually reads low, and it failed its check on films. For about 55 bulk oxide glasses at room temperature, it gave a median 0.8 of the measured value, and 0.65 to 1.1 for eight in ten. About a quarter of those were measured as diffusivities, which we multiplied by our own heat capacities. For 19 oxide and nitride films the median was 0.8 too, but that range was 0.5 to 1.6, and it predicted the changes between one laboratory's films no better than assuming none. In–Zn and In–Ga–Zn oxides read 0.45 to 0.75, and no oxide of Hf or Zr could be checked. Other temperatures are nearly unchecked, and the cold values can be much lower still, as Si₃N₄'s was at 100 K.", "at_300_k_w_per_m_k": 0.738, "along_x_y_and_z_at_300_k_w_per_m_k": [0.65, 0.774, 0.789], "by_temperature_w_per_m_k": {"100 K": 0.379, "150 K": 0.52, "200 K": 0.617, "250 K": 0.687, "300 K": 0.738, "400 K": 0.806, "500 K": 0.847, "600 K": 0.873}}, "dielectric_response": {"method": "Perturbation theory in r²SCAN+rVV10 by our DFT code, on a shifted 2×2×2 mesh, with the ions' part from the harmonic modes at Γ. One soft mode can dominate that part in a cell.", "known_error": "These weren't themselves checked against measurements. In 356 oxide cells both constants were a median 2% above those of a method in VASP, whose static constant erred by about 25% against measured oxides. That one was 1.6 to 1.8 times too high for five of nine films with much La or Zr, and only 0.4 to 0.6 of the four highest measured constants, those of Nb₂O₅, SrTa₂O₆, LaLuO₃ and a bismuth borate.", "electronic_dielectric_constant": 2.85, "static_dielectric_constant": 8.7, "mean_born_charges_e": {"Al": 2.71, "O": -1.87, "Si": 3.15, "Y": 3.59}}, "run_times": ["r²SCAN+rVV10 relaxation, perturbation theory with a field and Allen–Feldman sums in our DFT code (97 atoms): 454 s on 16 vCPUs (AMD EPYC)."]}